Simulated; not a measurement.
{"material": "amorphous Sb₃₈Ge₂₄Se₃₈", "family": "infrared chalcogenide glasses", "design": {"base": "Se", "second": "Ge", "second_percent": 24, "third": "Sb", "third_percent": 38, "fourth": null, "fourth_percent": 0}, "nominal_atomic_percent": {"Ge": 24.0, "Sb": 38.0, "Se": 38.0}, "method": "One cell of this glass, which learned potentials quenched from the melt and DFT then relaxed. One cell's values scatter about the glass's. The melts were cooled under a load, which was chosen to bring six trial glasses near their measured densities. So fast a quench leaves more disorder than a real glass has, and the composition may really crystallise or unmix. VASP then calculated the cells in r²SCAN+rVV10 at one k-point, without spin. A cell counts as relaxed if no force is over 0.15 eV/Å. A learned potential proposes how the ions follow a strain or a field, and directions in which it slides are pinned. That can leave one cell's modulus a fifth too high. The moduli are Voigt's averages, an upper bound. Neighbours are counted within 0.4 Å of the sum of their covalent radii but not across four-membered rings, and their means are over the atoms. The mean bond length averages each kind of bond's median. The formation energy is from the elements' crystals and molecules, whose runs had their own cutoff and k-meshes, with no correction. The electrons' responses are plain r²SCAN's. The spectrum is of independent electrons on a finer mesh, with the empty bands raised by HSE06's shift. Tauc's line is fitted where α is 100,000 to 400,000 per cm. The index is at 1550 nm, from that spectrum alone. The index leaves out the defects' absorption, below the Tauc gap or under 0.25 eV in r²SCAN. A nearly gapless cell's index can be a fifth from the others'.", "check_against_measurements": {"summary": "Against measurements on chalcogenide films and glasses, this method's mean error, and its root-mean-square error in a change, were: density 3% low and 4% (32 cases, and 1 with no value); Young's modulus 14% low and 20% (32 cases); index 7% high and 11% (18 cases); dielectric constant κ 4% high and 24% (8 cases, and 2 with no value); Tauc gap 22% low and 29% (27 cases). Over amorphous materials of all sorts, they were 1% high and 2% for 50 bond lengths, and 1% high and 13% for 53 coordination numbers. Between like materials the Tauc gap did no better than predicting no change. There were too few cases to judge dielectric constant κ. No formation energy or thermal conductivity was compared.", "properties": {"density": {"bar": "met", "least_change_taken_as_resolved": "10%"}, "Young's modulus": {"bar": "missed, with an error in a change of 20%, against a bar of 13% and 44% for predicting no change", "least_change_taken_as_resolved": "22%"}, "refractive index": {"bar": "missed, with an error in a change of 11%, against a bar of 3.5% and 22% for predicting no change", "least_change_taken_as_resolved": "13%"}, "mean bond length": {"bar": "missed, with an error in a change of 2.7% among films, against a bar of 2% and 22% for predicting no change", "least_change_taken_as_resolved": "4%"}, "mean coordination number": {"bar": "missed, with an error in a change of 13% (15% among films), against a bar of 10% and 69% for predicting no change", "least_change_taken_as_resolved": "17%"}}, "failed": {"Tauc gap, between like materials": "an error in a change of 29%, against a bar of 9% and 24% for predicting no change"}}, "atoms_in_the_cell": {"Ge": 24, "Sb": 38, "Se": 38}, "density_g_per_cm3": 5.298, "youngs_modulus_gpa": 28.917, "mean_coordination": 2.92, "mean_bond_length_angstrom": 2.62, "formation_energy_ev_per_atom": -0.065, "bulk_modulus_gpa": 21.511, "shear_modulus_gpa": 11.332, "failures": [], "structure_from_the_learned_potential": {"cubic_cell_side_angstrom": 14.315, "positions_angstrom": {"Ge": [[8.266, 4.126, 13.26], [1.974, 11.275, 3.538], [0.199, 3.285, 9.188], [5.142, 6.335, 4.145], [5.878, 4.772, 8.752], [13.508, 1.634, 2.532], [4.976, 4.078, 5.105], [13.836, 0.222, 4.476], [5.211, 8.324, 11.216], [9.811, 12.667, 12.552], [3.927, 3.871, 1.693], [9.514, 2.191, 7.888], [4.507, 4.271, 11.128], [8.936, 10.715, 3.194], [12.183, 4.566, 1.26], [8.478, 0.27, 0.92], [12.702, 5.433, 11.748], [5.262, 2.22, 0.38], [7.671, 12.644, 2.293], [11.747, 5.726, 5.392], [0.992, 2.985, 14.007], [13.507, 7.645, 7.202], [13.175, 1.589, 6.388], [2.151, 10.43, 12.3]], "Sb": [[7.607, 9.418, 10.467], [1.219, 8.761, 14.231], [7.453, 10.959, 6.753], [8.561, 14.004, 7.55], [10.972, 2.895, 5.675], [13.843, 8.146, 3.561], [2.805, 9.616, 5.503], [10.848, 1.207, 1.796], [13.932, 8.226, 9.79], [3.804, 8.74, 1.163], [12.116, 12.588, 4.497], [4.117, 0.706, 7.455], [12.144, 4.5, 9.285], [12.863, 12.252, 7.32], [4.769, 6.397, 12.975], [5.575, 10.493, 4.615], [1.42, 10.43, 9.678], [12.175, 12.967, 1.211], [5.175, 7.169, 7.446], [1.972, 13.65, 4.865], [10.857, 10.338, 1.449], [10.721, 7.234, 12.594], [6.49, 0.548, 5.797], [8.944, 10.36, 13.632], [10.91, 7.101, 3.072], [3.736, 13.866, 12.294], [5.399, 13.186, 3.607], [10.061, 0.282, 4.389], [7.033, 8.933, 2.636], [2.728, 7.481, 3.582], [10.443, 2.475, 10.396], [11.687, 10.283, 10.047], [0.92, 6.382, 11.553], [14.277, 10.476, 1.958], [6.605, 13.408, 9.667], [12.689, 3.216, 13.316], [2.572, 2.238, 11.968], [7.46, 3.122, 4.932]], "Se": [[9.644, 10.456, 5.432], [1.608, 12.642, 13.057], [11.153, 7.52, 6.964], [4.427, 0.028, 0.44], [7.336, 7.16, 4.667], [12.009, 13.409, 12.977], [1.149, 12.702, 7.136], [0.578, 1.379, 10.613], [8.187, 0.106, 12.865], [3.376, 2.873, 3.793], [13.714, 11.968, 10.373], [7.943, 4.087, 7.369], [12.255, 0.329, 8.185], [7.401, 8.536, 7.923], [7.338, 6.436, 13.322], [14.198, 9.532, 5.829], [3.692, 8.096, 9.347], [4.567, 10.421, 12.251], [1.806, 5.007, 9.515], [13.576, 3.937, 3.13], [4.075, 3.825, 7.296], [7.213, 2.164, 1.743], [9.631, 7.78, 10.244], [5.446, 1.427, 9.552], [2.029, 4.917, 0.687], [0.888, 2.597, 7.012], [6.136, 2.832, 12.525], [14.139, 5.743, 5.957], [6.783, 11.265, 0.526], [5.635, 5.478, 1.943], [4.738, 12.446, 8.101], [8.892, 4.477, 10.874], [12.033, 9.539, 12.567], [1.046, 1.1, 1.157], [3.702, 11.316, 1.88], [9.918, 12.368, 10.202], [12.625, 6.929, 1.016], [9.96, 4.761, 2.042]]}}, "structure_relaxed_by_dft": {"cubic_cell_side_angstrom": 14.321, "positions_angstrom": {"Ge": [[8.192, 4.173, 13.272], [1.878, 11.189, 3.577], [0.183, 3.32, 9.194], [5.112, 6.51, 4.184], [6.033, 4.692, 8.803], [13.549, 1.696, 2.478], [4.901, 4.19, 5.083], [14.014, 0.317, 4.424], [5.181, 8.243, 11.085], [9.627, 12.675, 12.386], [3.879, 3.843, 1.78], [9.516, 2.181, 7.757], [4.455, 4.193, 11.08], [8.906, 10.84, 3.117], [12.307, 4.756, 1.432], [8.441, 0.243, 0.843], [12.741, 5.386, 11.877], [5.221, 2.202, 0.515], [7.533, 12.686, 2.2], [11.431, 5.702, 6.074], [0.957, 2.966, 14.113], [13.585, 7.76, 7.25], [13.158, 1.517, 6.371], [2.3, 10.532, 12.277]], "Sb": [[7.691, 9.232, 10.45], [1.287, 8.866, 14.122], [7.576, 10.849, 6.826], [8.46, 14.027, 7.482], [10.941, 2.73, 5.486], [13.698, 7.858, 3.159], [2.453, 9.484, 5.555], [10.848, 1.172, 1.63], [14.073, 8.223, 9.868], [3.735, 8.584, 1.253], [12.354, 12.634, 4.383], [4.117, 0.809, 7.441], [12.137, 4.55, 9.385], [12.849, 12.225, 7.252], [4.631, 6.354, 12.891], [5.59, 10.336, 4.799], [1.486, 10.483, 9.69], [12.197, 13.044, 0.937], [5.338, 7.03, 7.42], [2.058, 13.55, 4.947], [10.822, 10.438, 1.34], [10.863, 7.251, 12.785], [6.462, 0.633, 5.703], [8.852, 10.386, 13.581], [10.579, 7.113, 3.818], [3.798, 14.01, 12.344], [5.364, 13.034, 3.751], [10.161, 0.167, 4.244], [7.066, 8.935, 2.708], [2.471, 7.328, 3.62], [10.386, 2.449, 10.311], [11.725, 10.136, 10.056], [0.972, 6.328, 11.687], [14.252, 10.413, 1.879], [6.533, 13.407, 9.638], [12.606, 3.229, 13.558], [2.512, 2.328, 12.038], [7.4, 3.218, 4.769]], "Se": [[9.714, 10.656, 5.353], [1.703, 12.714, 13.085], [11.239, 7.923, 7.264], [4.491, 14.288, 0.503], [7.807, 7.111, 4.491], [11.824, 13.482, 12.742], [1.12, 12.687, 7.215], [0.625, 1.389, 10.581], [7.997, 0.079, 12.743], [3.298, 2.865, 3.879], [13.732, 11.927, 10.339], [8.008, 4.126, 7.206], [12.279, 0.292, 8.225], [7.62, 8.34, 7.879], [7.203, 6.482, 13.282], [14.068, 9.576, 5.716], [3.837, 8.307, 9.069], [4.711, 10.41, 12.129], [1.818, 5.035, 9.556], [13.606, 3.993, 3.295], [4.132, 3.883, 7.336], [7.234, 2.18, 1.756], [9.798, 7.672, 10.387], [5.459, 1.467, 9.579], [2.025, 4.924, 0.733], [0.811, 2.657, 7.004], [6.033, 2.86, 12.665], [13.96, 5.803, 6.044], [6.682, 11.249, 0.431], [5.633, 5.404, 2.034], [4.729, 12.531, 7.966], [8.738, 4.382, 10.831], [12.09, 9.58, 12.615], [1.272, 1.176, 1.306], [3.714, 11.131, 2.033], [9.812, 12.204, 10.058], [13.26, 6.809, 0.714], [10.063, 5.247, 2.042]]}}, "run_times": ["melt and quench on a learned NEP in LAMMPS, and an anneal on PET-MAD-S 1.6, 6 runs (100 atoms): 1,178 to 1,282 s each on 4 vCPUs (AMD EPYC).", "r²SCAN+rVV10 relaxation in VASP, 6 runs (100 atoms): 494 to 1,432 s each on 16 vCPUs (AMD EPYC).", "a step, with no result, 4 runs: 110 to 15,462 s each on 16 vCPUs (AMD EPYC, Intel Xeon).", "r²SCAN+rVV10 elastic constants in VASP, 6 runs (100 atoms): 623 to 1,251 s each on 16 vCPUs (AMD EPYC, Intel Xeon).", "HSE06 levels in VASP, 4 runs (100 atoms): 130 to 446 s each on 16 vCPUs (AMD EPYC, Intel Xeon).", "r²SCAN optical spectrum in VASP, 4 runs (100 atoms): 353 to 498 s each on 16 vCPUs (AMD EPYC)."]}